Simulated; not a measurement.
{"film": "amorphous In–Zn oxide (In:Zn = 1:2)", "defect": "one added H", "method": "Plane-wave PAW DFT in VASP 6.6.1, with the potentials In_d, Ga_d_GW, Zn, O and H, at 450 eV, in a periodic amorphous cell of about 72 metal atoms, made self-consistent at the one k-point (¼, ¼, ¼). Each run begins with a rough one in PBEsol, which in a charged cell gives a BRMIX warning, as it starts from neutral atoms. Every run is a single point at a structure that r²SCAN relaxed in our DFT code, in a cell that a learned potential had quenched. A defect's structure is a minimum from a search about one site. It needn't be the lowest there, nor its charge the stable one. The cell has one defect for about 100 O, and a uniform background cancels any charge. Its O are matched to the perfect film's by the least movement, which also names any vacant site, and a distance from the defect is from the nearest of that site and its H. r²SCAN and LAK are meta-GGAs, and HSE06 is a screened hybrid. A shift is a core electron's binding energy, as XPS sees it, less its element's mean in the perfect cell. An initial-state shift has no hole, and is that of the depth of r²SCAN's 1s level, for the metals too. A shift with the hole comes from the cost in total energy of taking an electron from one atom's O 1s, In 3d, Ga 2p or Zn 2p shell and out of the cell, while the valence electrons relax, without spin, and the atoms and the other core electrons are held. That cost less the 1s level's depth is set against its mean over eight O, or two atoms of that metal, drawn at random from the perfect cell, and the difference is added to the initial-state shift. A defect's cell is aligned with the perfect one on the levels of the half of the atoms that lie furthest from the defect. The atoms described are any hydroxyl's O, the nearest metal to any H on metal and, where electrons are trapped, the nearby metal or pair of metals whose spheres gain most s electrons in r²SCAN. Beside an H, those must also match the metals that hold the electrons in our DFT code. If that leaves no O or no metal, the most changed one is added, which is that within 4 Å whose 1s level the defect moves most, up or down. In, Ga and Zn count as bonded to O within 2.65, 2.35 and 2.5 Å, and to H within 2.45, 2.2 and 2.25, and H to O within 1.3.", "film's_making": "The film is modelled by 7 cubic, periodic and stoichiometric cells of 156 atoms, with no surface and no hydrogen of their own. A learned potential cooled each from a melt, at 10 K/ps from 1,900 to 700 K, at no pressure. 1 more of this film's cells was dropped for beginning to crystallise. r²SCAN relaxed the cells to zero pressure, though a cube keeps a shear stress of about 1 GPa, and aged them: it put a vacancy (neutral, and +2) or a proton at each O, or a hydride beside each metal atom, relaxed, undid that and relaxed again, and kept any form that was over 0.04 eV lower with no O–O or metal–metal bond. A wider search can still find lower ones. A sputtered or ALD film isn't made so, and its structure may differ.", "known_errors": "An initial-state shift can have the wrong sign beside a defect: in our first 450 or so defects, r²SCAN's hole added 0.4 to 1.0 eV at a hydroxyl, and took 0.3 to 1.0 eV from a metal with trapped electrons, 0.2 ± 0.1 from a hydride's metal and 0.1 ± 0.2 from an O beside a vacancy. Beside a charged defect that was alone, with no free carriers, the shifts would be roughly 0.2 eV higher for each positive charge and lower for each negative one, which can be 100% of them, and that isn't added. The few drawn atoms leave the zero of the shifts with a hole unsure by about 0.04 eV, or 8% of a shift of 0.5 eV. In five defects' cells, a cutoff of 600 eV or four k-points moved r²SCAN's shifts by at most 0.01 eV, or 2% of their mean size. Between gases, such shifts were within about 5% of those of PySCF with all electrons, though each metal had only two or three gases. No larger cell was tried, and no second code has repeated a film.", "lab_check": "Against hydroxyls' measured O 1s shifts in eight crystalline hydroxides and oxyhydroxides, r²SCAN's were 14% (0.16 eV) off on average, mostly too small, which passes our bar of 25%. LAK's and HSE06's were 12% off. In amorphous InGaZnO₄, ZnGa₂O₄ and ZnAl₂O₄, seven separations of O 1s from a metal's line, less the same in that metal's own oxide, were 92% (0.23 eV) off in r²SCAN, which misses that bar, though the sources themselves scatter by 0.1 to 0.3 eV. The shifts of metal–metal bonds in GaSe and InSe had the right sign and were 33% too small, but are too few for a test. No shift at a vacancy or a hydride was checked.", "series": "XPS shifts: added H atoms in amorphous In–Zn oxide (In:Zn = 1:2)", "cell": {"name": "cell 5, site 81", "atoms_with_no_defect": "In24 Zn48 O84", "side_Å": 12.48, "film's_density_g/cm³": 6.17}, "charge": "−1", "hydrogen_is": "H on metal", "atoms_within_4_Å_of_the_defect_or_described_below,_by_their_numbers_in_this_cell,_xyz_in_Å": "H 156: 0.00 0.00 0.00; Zn 31: 1.50 0.65 0.33; Zn 24: -1.14 1.48 -0.59; In 19: -0.35 -1.78 -0.76; O 151: -1.43 0.06 -1.86; O 88: 1.97 -1.26 -0.65; O 81: -1.01 -1.81 1.40; O 92: 1.05 0.62 2.28; O 122: -1.45 1.65 1.36; O 147: 0.68 2.41 -0.63; In 4: -1.08 0.04 2.59; Zn 57: 1.89 -0.95 -2.59; O 97: 0.15 -1.87 -2.93; O 139: -3.50 -0.59 0.50; O 117: 2.04 1.12 -2.76; O 76: 3.32 1.42 0.23; O 89: -2.38 -2.59 -1.06; In 15: -3.41 -0.69 -1.56; O 85: 0.30 -3.79 -0.52; O 98: -2.29 3.11 -0.79; Zn 53: 1.16 2.95 -2.43", "about_this_form": ["In r²SCAN this form's highest filled level lies over the conduction edge or within 0.3 eV of it, so in a larger cell the band may take its electrons.", "This form came from a search for H on metal, which usually isn't the lowest at this charge: in r²SCAN a hydroxyl beside a metal–metal bond is often lower."], "atoms": [{"line": "O 1s of atom 88", "is": "the most changed O within 4 Å", "neighbours_(and_how_many_O_each_metal_has)": "Zn at 1.96 Å (4 O), In at 2.06 Å (5 O), Zn at 2.20 Å (4 O), In at 2.38 Å (6 O)", "from_the_defect_Å": 2.43, "in_the_perfect_film": "Zn at 2.04 Å (4 O), Zn at 2.05 Å (4 O), In at 2.13 Å (4 O), In at 2.28 Å (6 O)", "moved_from_there_Å": 0.33, "initial-state_shift_in_r²SCAN_eV": -0.01, "of_which_the_change_from_the_perfect_film_eV": -0.75, "shift_with_the_hole_eV": {"r²SCAN": -0.13, "LAK": -0.14, "HSE06": -0.14}}, {"line": "Zn 2p of atom 31", "is": "the nearest metal to an H on metal", "neighbours": "O at 1.98, 1.99, 2.17 and 2.20 Å; H at 1.67 Å; nearest metal Zn at 2.92 Å", "from_the_defect_Å": 1.67, "in_the_perfect_film": "O at 1.94, 1.98, 2.03 and 2.05 Å; nearest metal Zn at 2.97 Å", "moved_from_there_Å": 0.13, "initial-state_shift_in_r²SCAN_eV": 0.08, "of_which_the_change_from_the_perfect_film_eV": -0.07, "shift_with_the_hole_eV": {"r²SCAN": -0.24, "LAK": -0.28, "HSE06": -0.32}}], "other_atoms_within_4_Å": {"columns": "the atom (and its neighbours), its distance from the defect in Å, its initial-state shift in r²SCAN, and the change in that from the perfect film, in eV", "rows": ["Zn 24 (4 O and 1 H, was 4 O) 1.96 -0.55 -0.20", "In 19 (6 O and 1 H, was 6 O) 1.96 -0.20 0.10", "O 151 (In3Zn) 2.34 -0.70 -0.53", "O 81 (In4) 2.50 -0.24 -0.19", "O 92 (In2Zn2) 2.58 -0.33 -0.25", "O 122 (In2Zn) 2.58 -0.86 -0.15", "O 147 (InZn3) 2.58 0.06 -0.41", "In 4 (6 O) 2.81 -0.19 -0.06", "Zn 57 (4 O) 3.34 0.12 -0.25", "O 97 (In2Zn2) 3.48 -0.09 -0.13", "O 139 (In2Zn) 3.58 -1.14 -0.08", "O 117 (Zn4) 3.61 0.26 -0.14", "O 76 (Zn4) 3.62 0.15 -0.04", "O 89 (In3Zn) 3.68 -0.47 -0.10", "In 15 (6 O) 3.81 -0.89 -0.19", "O 85 (In3) 3.84 -0.67 -0.13", "O 98 (InZn3) 3.94 -0.39 -0.12", "Zn 53 (4 O) 3.99 0.09 -0.15"]}, "initial-state_shifts_in_r²SCAN_of_the_cell's_84_O": {"mean_change_from_the_perfect_film_of_the_13_within_4_Å_eV": -0.23, "greatest_eV": {"here": 0.62, "at_the_same_sites_in_the_perfect_film": 0.74}, "number_over_+0.8_eV": {"here": 0, "at_the_same_sites_in_the_perfect_film": 0}}, "rough_addition_to_the_shifts_beside_the_defect_if_it_were_alone,_with_no_background_or_free_carriers,_as_a_point_charge_in_the_film's_calculated_static_permittivity_eV": -0.19, "mean_seconds_for_one_hole_on_16_vCPUs,_with_the_last_two_starting_from_r²SCAN's_orbitals": {"the start in PBEsol": 211, "r²SCAN": 432, "LAK": 586, "HSE06": 2015}, "run_times": ["r²SCAN ground state, with core levels and field gradients, in VASP, 2 runs (156 to 157 atoms): 472 to 573 s each on 16 vCPUs (AMD EPYC).", "single points with a core hole in r²SCAN, then LAK, then HSE06, in VASP, 2 runs (157 atoms): 2,860 to 3,631 s each on 16 vCPUs (AMD EPYC).", "LAK ground state, with core levels and field gradients, in VASP (157 atoms): 644 s on 16 vCPUs (AMD EPYC).", "HSE06 ground state, with core levels and field gradients, in VASP (157 atoms): 2,184 s on 16 vCPUs (Intel Xeon)."]}